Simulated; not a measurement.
{"material": "amorphous SiO₂/largely crystalline HfO₂ with an oxide layer of 50% C and 50% Y", "family": "dipole layers between amorphous silica and largely crystalline hafnia", "design": {"dopant": "Y", "codopant": "C", "share": 50}, "added_cations_1e14_per_cm2": {"C": 3.63, "Y": 3.63}, "method": "Learned potentials made this structure. NEP89 quenched the two films, and PET-MAD relaxed them, and then, with every mass set to 25 u, melted the middle of the stack at 5000 K, held it at 3200 K for 4.5 ps, cooled it to 1400 K in 9 ps and then to 100 K, and relaxed it. r²SCAN at 500 eV (PAW, Γ point, dipole correction) then relaxed it for up to 12 steps, towards 0.12 eV/Å. Atoms tagged 0 stayed where the potentials put them, and those tagged 2 moved as one body. The undoped stacks' and crystalline oxides' values were calculated beforehand in the DFT code, with the same PAW files. A threshold shift is the vacuum step of a blank, which is the same stack with a layer of HfO₂, less this stack's. In trials with C alone, no chain of bonds joined the silica to the hafnia in 12 of 16 cells. The shift of such a cell is that of two separate faces with the oxide between them, and not of a bonded gate stack. About half of the carbon was free CO₂.", "check_against_measurements": "This method missed its check: for six elements, differences between mean shifts were 0.32 V off, where 0.25 was allowed and predicting no change gives 0.44. That supports a large change's direction, and not its size. The other quantities are unchecked. No measured shift was compared for C. Measured with Y alone, in other stacks: −0.14 V for 0.1 nm of its oxide, and −0.22 V for 0.7 nm (Zheng et al., IEEE Transactions on Electron Devices, 2022).", "limits": "There is no silicon channel, gate metal or fixed charge, and the layer was put at the interface by hand. The potentials have no explicit long-range electrostatics. PET-MAD's energies favour large dipoles more than r²SCAN's do, so it probably exaggerates differences between layers. The slab's free faces can set its gap. The melt's height is fixed by an assumed volume for each oxide, which the added thickness mostly repeats.", "note": "This is one small glass. Its step scatters from glass to glass by 0.6 to 1.2 V, depending on the layer, so only the mean of many is a prediction. A state's shares are as the DFT code divides it among the atoms, and another division would give other shares.", "zero_of_the_shifts": "The blank only adds HfO₂ to HfO₂, which should shift nothing, yet its vacuum step lies 0.26 ± 0.05 V from that of the stack with no layer, for an unknown cause. So the zero of these shifts is unsure by about that much, and those from the blank were mostly more negative than the measured ones.", "threshold_shift_of_all_cells_V": {"mean": -0.481, "standard_error": 0.088, "cells": 124, "mean_from_the_stack_with_no_layer": -0.215}, "r2SCAN": {"vacuum_step_hafnia_less_silica_eV": -1.213, "slab_gap_eV": 4.03, "highest_filled_state_shares": {"Si": 0.0, "O": 0.94, "Hf": 0.05, "Y": 0.01, "C": 0.0}, "lowest_empty_state_shares": {"Si": 0.0, "O": 0.41, "Hf": 0.57, "Y": 0.01, "C": 0.0}, "threshold_shift_V": -0.929, "largest_force_left_eV_per_angstrom": 1.145, "dopants": {"C": {"effective_coordination_number": 2.7, "oxygen_bond_angstrom": 1.251, "share_of_its_oxygens_on_Si": 0.27, "share_of_its_oxygens_on_Hf": 0.18}, "Y": {"effective_coordination_number": 4.97, "oxygen_bond_angstrom": 2.236, "share_of_its_oxygens_on_Si": 0.25, "share_of_its_oxygens_on_Hf": 0.6}}, "Si_O_Si_bridges": 43, "oxygens_on_one_Si": 10, "O_O_bonds": 0}, "structure_from_the_learned_potentials": {"cell_angstrom": [10.5, 10.5, 30.0], "elements": "Si Si O O O Si O Si Si O O Si O O Si O O O O O O Si O O Si Si Si Si O O O Si O O O O Si O Si O O O O O Si O O O Si O O Si O Si O O Si O O O Si O Si O O O O O Si O Si O Hf O Hf O O O O O O O O O Hf Hf Hf Hf O O O O O O O Hf Hf Hf O O O O O Hf Hf O O O O Hf O Hf O O O Hf O Hf Hf O Hf O O Hf O O O O Hf Hf Hf O Hf O O O O O Hf O Hf O O O O O Y O O O C O O Y O C Y O O O C C O Y O O", "tags": "1101001110111000010010110100001001100010000000110111110001011111001110111111111111212121212221121122212222212222121221221212122121211121211112221111111111111111111111", "positions_angstrom": [[3.143, 3.335, 12.574], [5.615, 7.489, 9.619], [6.332, 1.3, 5.338], [4.013, 6.463, 14.385], [5.314, 8.679, 8.545], [4.929, 1.329, 6.191], [6.01, 0.675, 11.793], [8.474, 3.746, 10.681], [2.956, 9.439, 13.878], [9.841, 3.925, 7.065], [7.58, 4.804, 11.519], [7.564, 0.97, 12.128], [1.823, 3.382, 11.616], [1.359, 10.039, 5.584], [8.41, 9.022, 7.532], [3.289, 8.158, 5.765], [5.456, 6.79, 6.561], [10.002, 4.271, 10.944], [3.045, 9.826, 7.777], [9.927, 9.384, 7.103], [4.38, 6.548, 10.135], [8.284, 3.799, 7.526], [4.134, 1.681, 16.061], [8.123, 2.253, 11.234], [10.483, 0.13, 6.23], [7.706, 6.232, 12.264], [7.74, 1.018, 6.112], [6.879, 6.454, 7.256], [4.402, 2.863, 6.272], [0.426, 1.409, 7.1], [3.996, 4.727, 12.424], [3.821, 6.833, 6.544], [3.861, 0.31, 5.501], [5.668, 4.374, 14.389], [2.827, 3.186, 14.174], [8.003, 7.577, 6.927], [0.567, 2.962, 7.491], [3.082, 6.84, 8.022], [0.983, 3.956, 10.355], [7.867, 2.301, 7.099], [8.279, 9.181, 9.124], [9.19, 0.723, 5.358], [6.716, 6.516, 8.875], [3.444, 5.372, 5.917], [4.472, 10.071, 8.551], [1.948, 3.514, 6.917], [8.284, 10.087, 11.585], [4.168, 0.107, 10.049], [2.856, 9.693, 6.147], [6.183, 6.455, 12.814], [7.704, 1.254, 13.712], [3.3, 5.746, 9.187], [6.272, 8.408, 10.777], [2.886, 2.632, 15.723], [8.104, 3.951, 9.118], [0.556, 2.949, 9.109], [3.469, 4.04, 6.867], [4.184, 9.069, 14.888], [7.447, 10.14, 6.894], [2.158, 0.293, 14.481], [5.008, 5.499, 13.484], [3.634, 10.001, 12.518], [4.307, 7.602, 15.631], [5.738, 7.27, 16.2], [3.98, 4.497, 8.372], [5.157, 0.792, 7.725], [1.9, 5.234, 9.843], [0.023, 1.289, 12.697], [4.425, 0.565, 11.584], [7.414, 4.981, 6.831], [7.863, 8.806, 10.684], [8.414, 7.415, 11.376], [7.562, 6.883, 20.504], [3.883, 5.217, 19.331], [7.823, 1.452, 20.278], [0.302, 5.226, 13.866], [9.489, 0.224, 20.793], [9.026, 8.858, 17.191], [6.693, 6.255, 18.727], [7.675, 8.486, 19.285], [8.628, 0.647, 18.535], [6.029, 0.66, 19.519], [2.474, 9.634, 24.654], [5.811, 8.033, 21.012], [2.472, 2.95, 23.128], [2.544, 3.746, 18.858], [5.971, 8.199, 23.134], [9.518, 9.363, 19.176], [4.222, 6.796, 22.648], [7.871, 3.16, 19.182], [9.473, 9.631, 24.658], [7.722, 9.318, 22.841], [2.471, 1.574, 24.601], [9.47, 8.009, 21.014], [6.87, 1.914, 16.666], [4.224, 0.285, 24.226], [2.357, 9.264, 19.269], [9.75, 3.942, 19.262], [2.472, 6.825, 24.603], [0.722, 9.318, 22.838], [0.725, 6.797, 22.647], [5.907, 2.637, 21.031], [0.722, 4.068, 22.835], [5.972, 2.951, 23.128], [7.723, 0.284, 24.227], [2.47, 4.383, 24.655], [7.72, 6.798, 22.648], [2.58, 7.692, 20.786], [4.221, 1.547, 22.644], [7.723, 5.534, 24.227], [0.725, 1.546, 22.642], [9.472, 2.95, 23.128], [9.228, 5.635, 20.232], [5.974, 4.379, 24.657], [0.773, 2.612, 18.905], [4.222, 5.534, 24.229], [7.724, 1.546, 22.644], [7.245, 7.8, 17.38], [0.723, 5.534, 24.226], [9.473, 6.821, 24.601], [0.761, 1.316, 20.509], [4.223, 4.068, 22.84], [1.126, 5.053, 19.586], [9.472, 8.2, 23.132], [3.847, 10.113, 18.361], [4.225, 9.321, 22.837], [9.472, 1.57, 24.597], [4.266, 2.501, 18.801], [2.473, 8.201, 23.131], [4.312, 1.356, 20.493], [0.723, 0.285, 24.224], [3.916, 2.048, 11.992], [4.476, 6.604, 20.666], [9.641, 2.753, 20.979], [5.972, 9.628, 24.662], [2.592, 0.093, 20.76], [9.473, 4.381, 24.655], [2.57, 2.703, 20.852], [5.329, 0.741, 17.455], [6.506, 9.745, 16.87], [0.543, 6.716, 20.508], [5.973, 1.568, 24.595], [7.723, 4.068, 22.838], [5.97, 6.82, 24.603], [9.013, 4.005, 14.303], [1.411, 1.787, 15.894], [5.932, 4.149, 19.242], [0.665, 7.981, 19.01], [0.885, 0.145, 10.876], [1.892, 8.268, 13.78], [1.167, 0.674, 15.253], [0.838, 10.473, 18.927], [2.652, 3.807, 16.823], [7.131, 3.014, 14.847], [8.786, 6.081, 13.506], [0.45, 0.712, 11.787], [1.688, 6.555, 15.03], [0.052, 6.38, 16.449], [9.548, 4.628, 17.35], [8.335, 6.254, 16.483], [9.566, 5.056, 13.889], [9.491, 5.785, 16.757], [6.041, 5.424, 21.014], [8.451, 0.278, 16.418], [0.087, 0.098, 15.374], [3.016, 7.39, 16.565]]}, "structure_after_r2SCAN": {"cell_angstrom": [10.5, 10.5, 30.0], "elements": "Si Si O O O Si O Si Si O O Si O O Si O O O O O O Si O O Si Si Si Si O O O Si O O O O Si O Si O O O O O Si O O O Si O O Si O Si O O Si O O O Si O Si O O O O O Si O Si O Hf O Hf O O O O O O O O O Hf Hf Hf Hf O O O O O O O Hf Hf Hf O O O O O Hf Hf O O O O Hf O Hf O O O Hf O Hf Hf O Hf O O Hf O O O O Hf Hf Hf O Hf O O O O O Hf O Hf O O O O O Y O O O C O O Y O C Y O O O C C O Y O O", "tags": "1101001110111000010010110100001001100010000000110111110001011111001110111111111111212121212221121122212222212222121221221212122121211121211112221111111111111111111111", "positions_angstrom": [[3.289, 3.262, 12.418], [5.626, 7.496, 9.622], [6.332, 1.3, 5.338], [4.154, 6.194, 14.424], [5.314, 8.679, 8.545], [4.929, 1.329, 6.191], [6.202, 0.732, 11.795], [8.56, 3.716, 10.649], [3.272, 9.253, 13.734], [9.841, 3.925, 7.065], [7.62, 4.717, 11.503], [7.779, 0.958, 12.101], [1.946, 3.379, 11.511], [1.359, 10.039, 5.584], [8.41, 9.022, 7.532], [3.289, 8.158, 5.765], [5.456, 6.79, 6.561], [10.061, 4.325, 10.907], [3.045, 9.826, 7.777], [9.927, 9.384, 7.103], [4.392, 6.556, 10.137], [8.284, 3.799, 7.526], [4.523, 1.436, 15.607], [8.341, 2.188, 11.152], [10.483, 0.13, 6.23], [7.779, 6.166, 12.188], [7.74, 1.018, 6.112], [6.879, 6.454, 7.256], [4.402, 2.863, 6.272], [0.426, 1.409, 7.1], [4.234, 4.6, 12.334], [3.821, 6.833, 6.544], [3.861, 0.31, 5.501], [5.979, 4.178, 14.297], [2.946, 3.111, 13.99], [8.003, 7.577, 6.927], [0.567, 2.962, 7.491], [3.082, 6.84, 8.022], [1.03, 3.969, 10.321], [7.867, 2.301, 7.099], [8.279, 9.181, 9.124], [9.19, 0.723, 5.358], [6.716, 6.516, 8.875], [3.444, 5.372, 5.917], [4.472, 10.071, 8.551], [1.948, 3.514, 6.917], [8.387, 10.006, 11.596], [4.257, 0.116, 10.032], [2.856, 9.693, 6.147], [6.297, 6.39, 12.836], [8.06, 1.276, 13.655], [3.317, 5.758, 9.185], [6.294, 8.411, 10.784], [3.274, 2.416, 15.431], [8.104, 3.951, 9.118], [0.556, 2.949, 9.109], [3.469, 4.04, 6.867], [4.505, 8.852, 14.73], [7.447, 10.14, 6.894], [2.553, 0.164, 14.242], [5.21, 5.299, 13.467], [3.967, 9.778, 12.382], [4.586, 7.425, 15.522], [5.996, 7.014, 16.024], [3.98, 4.497, 8.372], [5.157, 0.792, 7.725], [1.904, 5.265, 9.812], [0.684, 0.586, 11.888], [4.633, 0.499, 11.549], [7.414, 4.981, 6.831], [7.894, 8.772, 10.668], [8.435, 7.343, 11.265], [8.238, 6.444, 19.955], [4.525, 4.705, 18.926], [8.421, 0.969, 19.751], [0.59, 5.507, 13.516], [10.155, -0.263, 20.172], [9.528, 8.484, 16.498], [7.045, 5.973, 18.291], [8.349, 8.054, 18.702], [9.243, 0.253, 17.949], [6.66, 0.16, 19.0], [3.161, 9.172, 24.074], [6.542, 7.643, 20.482], [3.159, 2.488, 22.548], [3.176, 3.286, 18.521], [6.658, 7.736, 22.554], [10.15, 8.96, 18.493], [4.909, 6.333, 22.068], [8.489, 2.703, 18.777], [10.16, 9.168, 24.079], [8.409, 8.855, 22.261], [3.158, 1.111, 24.021], [10.122, 7.534, 20.447], [7.316, 1.72, 16.38], [4.911, -0.178, 23.646], [2.967, 8.7, 18.52], [10.375, 3.415, 18.709], [3.159, 6.362, 24.024], [1.409, 8.855, 22.258], [1.412, 6.334, 22.067], [6.551, 2.144, 20.477], [1.409, 3.605, 22.256], [6.659, 2.488, 22.549], [8.41, -0.179, 23.647], [3.157, 3.92, 24.075], [8.408, 6.335, 22.068], [3.233, 7.209, 20.103], [4.908, 1.084, 22.065], [8.41, 5.071, 23.647], [1.412, 1.083, 22.063], [10.16, 2.487, 22.548], [9.825, 5.215, 19.448], [6.661, 3.916, 24.078], [1.426, 2.119, 18.373], [4.909, 5.072, 23.649], [8.411, 1.083, 22.064], [7.738, 7.509, 16.874], [1.41, 5.071, 23.646], [10.16, 6.358, 24.021], [1.432, 0.778, 19.932], [4.91, 3.606, 22.26], [1.71, 4.547, 19.129], [10.16, 7.737, 22.552], [4.492, 9.728, 17.839], [4.912, 8.858, 22.257], [10.159, 1.107, 24.017], [4.89, 2.012, 18.303], [3.16, 7.738, 22.551], [4.941, 0.786, 19.962], [1.41, -0.178, 23.644], [3.989, 1.925, 11.898], [5.222, 6.211, 20.043], [10.336, 2.302, 20.407], [6.659, 9.166, 24.083], [3.21, -0.42, 20.126], [10.16, 3.918, 24.076], [3.225, 2.19, 20.349], [5.8, 0.465, 16.918], [7.017, 9.437, 16.324], [1.172, 6.286, 19.915], [6.66, 1.106, 24.016], [8.41, 3.606, 22.258], [6.657, 6.357, 24.024], [9.551, 3.927, 13.729], [1.781, 1.601, 15.681], [6.561, 3.664, 18.772], [1.208, 7.487, 18.369], [0.96, -0.944, 10.137], [2.19, 8.097, 13.769], [1.54, 0.544, 14.978], [1.488, 9.983, 18.258], [3.181, 3.585, 16.528], [7.745, 3.182, 14.87], [8.95, 6.059, 13.347], [0.821, -0.179, 11.012], [1.852, 6.422, 15.045], [0.289, 5.653, 16.409], [9.55, 3.813, 16.664], [8.575, 5.67, 15.994], [9.897, 5.116, 13.516], [9.663, 5.075, 16.351], [6.731, 4.984, 20.517], [8.843, 0.036, 15.843], [0.455, -0.018, 14.965], [3.34, 7.384, 16.59]]}, "run_times": ["melt and quench of 2 cells with the learned potential PET-MAD, 64 runs (166 atoms): 2,106 to 6,745 s each on 4 vCPUs (AMD EPYC, Intel Xeon).", "r²SCAN relaxation, 125 runs (166 atoms): 161 to 999 s each on 16 vCPUs (AMD EPYC, Intel Xeon).", "HSE06 single point, 4 runs (166 atoms): 435 to 1,223 s each on 16 vCPUs (AMD EPYC, Intel Xeon)."]}